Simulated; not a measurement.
{"formula": "CeOs4P12", "space_group": "Im-3", "property": "a first look at the mean thermal expansion and, from orthorhombic up, each axis's", "method": {"name": "quasi-harmonic phonons in a learned potential, starting from the crystal as relaxed in r²SCAN", "program": "the learned potential PET-OMat", "settings": {"potential": "PET-OMat"}, "run_in": "PET-OMat", "by_quantity": ["bulk modulus: PET-OMat, Reuss's bound at 300 K, on a structure that the potential relaxed and DFT didn't", "Grüneisen parameter, linear thermal expansion: PET-OMat, quasi-harmonic to first order, on a structure that the potential relaxed and DFT didn't, at 300 K", "heat capacity: PET-OMat, quasi-harmonic to first order, at constant pressure, on a structure that the potential relaxed and DFT didn't, at 300 K", "mean linear thermal expansion: PET-OMat, quasi-harmonic to first order, on a structure that the potential relaxed and DFT didn't"], "in_general": "The potential, not DFT, relaxes the crystal, whose phonons are calculated with it pulled and pushed. Grüneisen's relation gives the expansion, at the volume of 0 K. A potential's phonons can change erratically with strain. Which axis expands most is often wrong. The potential gives the forces and stresses. Our own scripts relax the crystal and take its compliance and force constants by finite differences, phonopy interpolates those, and the scripts sum over the modes.", "caveats": ["This first-order formula was chosen here over the full quasi-harmonic one because it matched measured expansions better, and this crystal may have been among those compared."]}, "notes": ["Thermal expansion, quasi-harmonic to first order, in the learned potential PET-OMat, which learned PBE. The potential itself relaxed the crystal, to 15.75 Å³ per atom, and every value here is for that structure, which DFT didn't relax. The phonons are on a dense mesh, with the crystal pulled and pushed a little. It leaves out electrons, spins, defects, melting and other changes of phase, and any anharmonicity beyond the modes' shift with strain. PET-OMat takes no spins as input, and learned mostly from parallel ones."], "values": {"mean_linear_thermal_expansion_at_300_K_by_a_learned_potential_in_10⁻⁶/K": 6.1, "mean_linear_thermal_expansion_from_300_to_1000_K_by_a_learned_potential_in_10⁻⁶/K": 6.8, "mean_Grüneisen_parameter_at_300_K_by_a_learned_potential": 1.36, "thermal_pressure_coefficient_at_300_K_by_a_learned_potential_in_MPa/K": 3.04, "Reuss_bulk_modulus_at_300_K_by_a_learned_potential_in_GPa": "164.8 (and 170.9 at 0 K without vibrations)", "heat_capacity_at_constant_pressure_at_300_K_by_a_learned_potential_in_J/(K·mol_of_atoms)": 21.4, "thermal_expansion_along_a_at_300_K_by_a_learned_potential_in_10⁻⁶/K": 6.1, "thermal_expansion_along_b_at_300_K_by_a_learned_potential_in_10⁻⁶/K": 6.1, "thermal_expansion_along_c_at_300_K_by_a_learned_potential_in_10⁻⁶/K": 6.1}, "structure": {"cell": {"a": 8.09}, "sites": [["Ce", "2a", 0, 0, 0], ["Os", "8c", 0.25, 0.25, 0.25], ["P", "24g", 0, 0.1432, 0.3557]], "relaxed_in": "r²SCAN", "starting_structure": "a calculated one from the Materials Project"}, "notes_on_the_results": {"notes": ["At 300 K the mean linear coefficient is 6.1 × 10⁻⁶/K. The mean coefficient is 2.6 at 100 K, 5.0 at 200 K, 6.5 at 400 K, 6.7 at 500 K, 6.9 at 700 K, 7.0 at 1000 K and 7.1 at 1300 K, and averages 6.8 from 300 to 1000 K. The modes and the stiffness are kept as at 0 K, so a real crystal's coefficient usually rises further when hot.", "At 300 K the coefficient is the mean Grüneisen parameter, 1.36, times the heat capacity, 2.23 J/(K cm³), over three times the bulk modulus, 167.4 GPa by Reuss's bound, all at the volume that zero-point motion gives at 0 K. The first two multiply to the thermal pressure coefficient, by which the pressure rises at fixed volume: 3.04 MPa/K.", "The lowest third of the modes, at 136 cm⁻¹ on average and with 61% of their kinetic energy on Os, have a Grüneisen parameter of 1.32, and add 2.2 × 10⁻⁶/K to the mean coefficient. For the middle third (297 cm⁻¹, 92% on P) those are 1.19 and 1.7, and for the highest (389 cm⁻¹, 98% on P) 1.61 and 2.1.", "Zero-point motion changes the static crystal's volume by +0.43%, and warming to 300 K by a further +0.32%. That takes the bulk modulus from the static crystal's 170.9 GPa to 164.8. The heat capacity at 300 K is 21.3 J/(K·mol of atoms) at constant volume, and 21.4 at constant pressure."]}, "run_times": {"this_calculation": ["The learned potential PET-OMat, relaxation (17 atoms): 10 s on 4 vCPUs (AMD EPYC).", "The learned potential PET-OMat, relaxation, and quasi-harmonic phonons in supercells (17-atom unit cell): 82 s on 4 vCPUs (AMD EPYC).", "Together these used 6.1 vCPU-minutes."]}}